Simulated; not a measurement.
{"formula": "ScPO4", "space_group": "I4_1/amd", "property": "the optical frequencies, with the atoms that move in each", "method": {"name": "lattice dynamics at Γ, starting from the crystal as relaxed in rVV10", "program": "VASP 6.6.1", "run_in": "rVV10", "as_run": ["VASP calculated the vibrations at Γ from displacements in rVV10, for the relaxed crystal."], "in_general": "The harmonic frequencies at the zone centre of the primitive cell are calculated in the ground state's own method and magnetic order, for a metal or an insulator. They leave out the longitudinal shift, anharmonicity and the rest of the zone, so they can't show that a crystal is stable. Against 15 or more crystals' measurements, r²SCAN's and HSE06's highest frequency was typically 2 or 3% off, more if soft. Our DFT code gives the force constants, or VASP the forces on displaced atoms, from which our own scripts take them. The scripts impose the crystal's symmetry and the acoustic sum rule, and find the modes."}, "notes": ["VASP calculated the vibrations at Γ from displacements in rVV10, for the relaxed crystal."], "structure": {"origin_choice": 2, "cell": {"a": 6.638, "c": 5.862}, "sites": [["Sc", "4a", 0, 0.75, 0.125], ["P", "4b", 0, 0.25, 0.375], ["O", "16h", 0, 0.0694, 0.2057]], "relaxed_in": "rVV10", "starting_structure": "a measured one from the Crystallography Open Database"}, "values": {"lowest_optical_vibration_at_Γ_in_cm⁻¹": 114, "highest_vibration_at_Γ_without_the_longitudinal_shift_in_cm⁻¹": 1013}, "notes_on_the_results": {"notes": ["Optical vibrations at Γ in cm⁻¹, each with the element that has the largest share of its kinetic energy: 114 (100% O), 175 (×2, 88% O), 221 (×2, 52% Sc), 232 (86% Sc), 246 (100% O), 264 (×2, 64% Sc), 298 (100% O), 312 (59% Sc), 320 (×2, 48% O), 338 (63% O), 341 (×2, 96% O), 407 (100% O), 450 (100% O), 473 (×2, 69% O), 537 (100% O), 555 (×2, 75% O), 615 (58% O), 635 (68% O), 921 (×2, 59% O), 940 (100% O), 961 (100% O), 967 (×2, 60% O), 1003 (56% O), 1013 (63% O). In a polar crystal these are the transverse frequencies.", "Each element's frequency in cm⁻¹, if one of its atoms moved in every primitive cell, all in step, with the other atoms held, as a root mean square over sites and directions: Sc 270, P 687 and O 570. The root mean square of all the frequencies at Γ, with the three acoustic ones as zero, is 555 cm⁻¹."]}, "run_times": {"this_calculation": ["VASP, rVV10 forces in one displaced cell for Γ phonons, 8 runs (12 atoms, 4×4×4 k-mesh): 50 s to 2.4 min each on 16 vCPUs, summing to 12 min."]}}